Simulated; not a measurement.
{"formula": "BaNp4O12", "space_group": "C2/m", "property": "Mössbauer parameters", "of": {"nucleus": "237Np"}, "method": {"name": "r²SCAN", "program": "dft", "known_error": "In our tests its isomer shifts missed 6 measured ones by 6 mm/s on average, of a range of 92."}, "notes": ["The parameters are for atoms at rest. They are calculated with harder PAW data than usual. Velocities are for the γ ray of 59.54 keV. They are calculated without the U, on the structure and in the magnetic order that r²SCAN+U gave. The coupling is eQVzz, for the ground level's tabulated quadrupole moment Q of +3886 mb (Stone, IAEA, INDC(NDS)-0833, 2021). A site's number counts its element's sites in the structure's order.", "The isomer shift is against NpAl₂, from the density at the nucleus by a straight line that is fitted to the measured shifts of 6 sites. So few sites, of which only one is in a metal, make the known error itself unsure. The one of Np(VI) was missed by 16 mm/s when it was left out of the fit. We haven't compared this nucleus's calculated couplings with measured ones.", "Spin–orbit coupling is left out, which can move the gradients at and beside Np. In our tests it moved some heavy elements' by next to nothing, and Bi's in Bi₂Se₃ by over half.", "The gradients are those of the magnetic state, whose order, uneven filling of the orbitals or slight distortion can give a site a gradient or an asymmetry that the structure's symmetry forbids.", "The remaining notes are on the crystal's structure and ground state.", "The ground state's moments on neptunium are the spins alone, without the orbital moments that spin–orbit coupling brings. The real moments on neptunium, and their order, may be quite different, or they may vanish.", "With spin–orbit coupling a gap in r²SCAN+U is usually too narrow, so it needn't be nearer the real one than the gap without.", "r²SCAN+U can choose the wrong magnetic order, or give one to a crystal that really has none.", "With a U, an order of the f orbitals can distort a crystal far more than it really does."], "caution": "The crystal's structure or ground state is in some doubt; see the notes after the results.", "values": {"sites": {"Np1": {"isomer_shift_mm_per_s": -57, "quadrupole_coupling_mm_per_s": null}, "Np2": {"isomer_shift_mm_per_s": -32, "quadrupole_coupling_mm_per_s": null}}, "mean_isomer_shift_mm_per_s": -45}, "structure": {"cell": {"a": 11.909, "b": 8.419, "c": 8.434, "beta": 134.17}, "sites": [["Ba", "2a", 0, 0, 0], ["Np", "4e", 0.25, 0.25, 0], ["Np", "4f", 0.25, 0.25, 0.5], ["O", "4i", 0.2215, 0, 0.4637], ["O", "4i", 0.24, 0, 0.0047], ["O", "8j", 0.0279, 0.2489, 0.7813], ["O", "8j", 0.2329, 0.2439, 0.2464]], "relaxed_in": "r²SCAN+U (U = 1 eV on Np)", "starting_structure": "a calculated one from the Alexandria database"}, "ground_state": {"method": "r²SCAN+U", "program": "dft", "energy_above_hull_meV_per_atom": 92, "magnetic_order": "antiferromagnetic"}, "notes_on_the_results": {"notes": ["At Np1 the calculation gives a quadrupole coupling eQVzz of +79.38 mm/s, from Vzz = +40.6 towards a neighbouring O and η = 0.71, with Vzz in 10²¹ V/m².", "At Np2 the calculation gives a quadrupole coupling eQVzz of +69.66 mm/s, from Vzz = +35.6 at 76° to its shortest bond (to O) and η = 0.74, with Vzz in 10²¹ V/m².", "No quadrupole coupling is given as a value, since the f shell may be partly filled, and this calculation can't be relied on for which of its orbitals are filled.", "No hyperfine field is given, since at Np it usually comes mostly from the 5f electrons' orbital moment, which needs spin–orbit coupling.", "The remaining notes are on the crystal's structure and ground state.", "The crystal's relaxation began in space group Im-3m with 17 atoms in the primitive cell, and didn't keep that symmetry.", "The electrons with a U may settle in several states, and this is the lowest that a search found in this cell."]}, "run_times": {"this_property": ["r²SCAN single point, 2 runs (17 atoms, spin-polarised): 18 s (32 k-points) and 34 s (5×5×5 k-mesh) on 16 vCPUs (AMD EPYC).", "r²SCAN single point with electric field gradients (17 atoms, 5×5×5 k-mesh, spin-polarised, 800 eV cutoff): 3.5 min on 16 vCPUs (Intel Xeon).", "Together these used 70 vCPU-minutes."]}}